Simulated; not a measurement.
{"formula": "BaYSe2F", "space_group": "P4/mmm", "property": "large polarons", "method": {"name": "r²SCAN+rVV10, by Fröhlich's model and Feynman's solution of it, from the band masses, the Born charges and the vibrations at Γ, with the response to a field in r²SCAN", "program": "dft", "known_error": "In our tests on six simple semiconductors and halides, the electrons' coupling lay within 20% of the value that follows from measurements in five (listed by Devreese, arXiv:cond-mat/0004497) and was half of it in CuCl (whose measured phonon we took from memory), and holes, edges of d or f bands and compounds of Pb, Bi or Po weren't tested."}, "notes": ["Spin–orbit coupling is left out. Where an edge is made of the levels of Se, other than s levels, it can change that carrier's mass severalfold, and the other values change with the mass.", "Masses are in electron masses, at the polar phonons' energy from each band edge, and α is the Fröhlich coupling. The model leaves out short-range forces, which can trap a carrier whatever its α.", "The remaining notes are on the crystal's structure and ground state.", "The gap in r²SCAN+rVV10 is typically 20 to 30% too narrow, by our tests."], "values": {"electron_frohlich_coupling": 2.6, "electron_polaron_binding_meV": 61, "electron_polaron_mass_m_e": 0.64, "hole_frohlich_coupling": 3.0, "hole_polaron_binding_meV": 71, "hole_polaron_mass_m_e": 0.98, "mean_longitudinal_polar_phonon_meV": 23}, "structure": {"cell": {"a": 5.564, "c": 4.335}, "sites": [["Ba", "1a", 0, 0, 0], ["Y", "1d", 0.5, 0.5, 0.5], ["Se", "2e", 0, 0.5, 0.5], ["F", "1c", 0.5, 0.5, 0]], "relaxed_in": "r²SCAN+rVV10", "starting_structure": "a calculated one from the Alexandria database"}, "ground_state": {"method": "r²SCAN+rVV10", "program": "dft", "energy_above_hull_meV_per_atom": 53, "magnetic_order": "none"}, "notes_on_the_results": {"notes": ["ε∞ is 5.06 and ε₀ is 26.0, and 1/ε∞ − 1/ε₀, as a mean over directions, is 0.160. The longitudinal polar modes that screen most lie between 12 and 55 meV. One mean stands for them only roughly.", "Electrons, at Γ: the conductivity mass is 0.34, and α uses ⟨√m⟩² = 0.39. Summed over the polar modes, α is 2.60, and with a mean phonon of 23 meV the length √(ħ/2mω) is 20.7 Å. The polaron is bound by 60.9 meV, and its mass is 0.64. With the band's anisotropy, the coupling is taken to add to the polaron's mass as α = 3.02 would in a round band. By direction and band, the masses run from about 0.24 to 1.5 or more, so one mass stands for them only roughly.", "Holes, at A: the conductivity mass is 0.47, and α uses ⟨√m⟩² = 0.53. Summed over the polar modes, α is 3.00, and with a mean phonon of 23 meV the length √(ħ/2mω) is 17.9 Å. The polaron is bound by 70.8 meV, and its mass is 0.98. With the band's anisotropy, the coupling is taken to add to the polaron's mass as α = 3.42 would in a round band. By direction and band, the masses run from about 0.34 to 1.8 or more, so one mass stands for them only roughly."]}, "run_times": {"this_property": ["r²SCAN+rVV10 finite-difference Γ-point phonons with their ground state (5 atoms, 108 k-points): 20 s on 16 vCPUs (Intel Xeon).", "r²SCAN DFPT permittivity and Born charges with their ground state (5 atoms, 108 k-points, further k-points of its own for the field's response): 27 s on 4 vCPUs (Intel Xeon).", "r²SCAN+rVV10 single point with band energies, 2 runs (5 atoms, 72 k-points, bands at 49 k-points): 14 to 15 s each on 4 vCPUs (Intel Xeon).", "Together these used 9.1 vCPU-minutes."]}}